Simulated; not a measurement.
{"formula": "BiCrTaO6", "space_group": "Cmm2", "property": "effective masses", "method": {"name": "r²SCAN+U without spin–orbit coupling or phonons, as the bare bands' conductivity masses, averaged over each edge's carriers at 300 K", "program": "The DFT code and BoltzTraP2 26.3.1", "known_error": "We have no test on magnets, whose masses depend strongly on the functional and the U."}, "notes": ["A carrier's mass is the harmonic mean over directions.", "The distance to the next band is the least at one k-point, among the states within 0.1 eV of the edge.", "A density-of-states mass is that of one band with both spins which would hold as many carriers.", "The moments are held in their order, which a real crystal may have lost at 300 K. Another order, even of nearly the same energy, can halve or double a heavy mass.", "These masses can depend strongly on the U, and with the same U two codes differed by a quarter in one of our tests. Real carriers in such a crystal may hop as small polarons, which are left out.", "Coordinates of k are in the reciprocal axes of the conventional cell.", "The remaining notes are on the crystal's structure and ground state.", "In our tests on oxides, the gap in r²SCAN with a U missed measured ones by 0.5 eV on average, and was about as often too wide as too narrow.", "r²SCAN+U can choose the wrong magnetic order, or give one to a crystal that really has none."], "caution": "Some of these results are doubtful; see the notes after them.", "values": {"electron_mass_mₑ": 0.92, "electron_masses_by_direction_mₑ": {"along b": 0.79, "along a": 0.82, "along c": 1.3}, "electron_density_of_states_mass_mₑ": 0.65, "effective_density_of_conduction_states_at_300_K_per_cm3": 1.3e+19, "conduction_bottom_at": "zone-boundary point k = (0, 1, 0)", "distance_to_the_next_conduction_band_of_its_spin_eV": 2.17, "distance_to_the_conduction_bottom_of_the_other_spin_eV": 0.03, "hole_mass_mₑ": 1.4, "hole_masses_by_direction_mₑ": {"along b": 0.6, "along c": 3.1, "along a": 8.5}, "hole_density_of_states_mass_mₑ": 2.2, "effective_density_of_valence_states_at_300_K_per_cm3": 8.1e+19, "valence_top_at": "zone-boundary point k = (0.5, 0.5, 0.5)", "distance_to_the_next_valence_band_of_its_spin_eV": 0.54, "distance_to_the_valence_top_of_the_other_spin_eV": 0.24}, "structure": {"cell": {"a": 6.702, "b": 6.844, "c": 9.562}, "sites": [["Bi", "2a", 0, 0, 0], ["Bi", "2b", 0, 0.5, 0.4881], ["Cr", "2a", 0, 0, 0.3296], ["Cr", "2b", 0, 0.5, 0.8193], ["Ta", "2a", 0, 0, 0.662], ["Ta", "2b", 0, 0.5, 0.1543], ["O", "4d", 0.1842, 0, 0.4915], ["O", "4d", 0.2078, 0, 0.7959], ["O", "4d", 0.2097, 0, 0.1836], ["O", "4e", 0, 0.2967, 0.3193], ["O", "4e", 0, 0.3011, 0.661], ["O", "4e", 0, 0.3279, 0.9924]], "relaxed_in": "r²SCAN+U (U = 1 eV on Cr)", "starting_structure": "a calculated one from the Alexandria database"}, "ground_state": {"method": "r²SCAN+U", "program": "dft", "energy_above_hull_meV_per_atom": 124, "magnetic_order": "ferrimagnetic"}, "notes_on_the_results": {"notes": ["The gap of these bands, 0.19 eV, is well under HSE06's, 0.84, but HSE06 can overstate the gaps of such compounds, so either may be the nearer.", "The real crystal may be a metal, without these band edges.", "The remaining notes are on the crystal's structure and ground state.", "The crystal's relaxation began in space group P4_2nm with 18 atoms in the primitive cell, and didn't keep that symmetry.", "Its opposed Cr moments are equal, as in an antiferromagnet, and it counts as ferrimagnetic only because no symmetry relates their sites.", "Against the structure on which the magnetic orders were first compared, the lowest one's relaxation strains the crystal by up to 1.1% and shifts atoms by up to 0.15 Å."]}, "run_times": {"this_property": ["r²SCAN+U single point with band energies, 5 runs (18 atoms, 192 k-points, spin-polarised): from 26 s (bands at 50 k-points) to 1.7 min (bands at 320 k-points) on 16 vCPUs, summing to 5.0 min.", "BoltzTraP2, band interpolation and Boltzmann transport (18 atoms, 5 bands, 500 irreducible k-points): 5 s on 4 vCPUs (AMD EPYC).", "Together these used 81 vCPU-minutes."]}}